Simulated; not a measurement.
{"formula": "Mg4Ga3", "space_group": "P-3", "property": "orbital make-up of the electronic states", "method": {"name": "r²SCAN, with Löwdin's projections of the states", "program": "our DFT code", "known_error": "In our tests on 61 crystals, our DFT code and VASP agreed within 0.05 eV on a centre and 1 point on a share nine times in ten, but another choice of orbitals often changes a share by 10 to 60% of itself, and typically moves a centre by 0.1 eV, or by 0.3 for an early metal's d and 0.7 for a metal's p."}, "notes": ["Our DFT code projects the states on free atoms' orbitals, made orthogonal by Löwdin's method, and our own script averages over energy, so counts and shares are approximate.", "A shell's centre is the mean energy of the middle 80% of its filled states, over all its element's atoms, and its marks are the means around their 10% and 90% points. Its count includes its share of the bonds, so a formally empty shell has one too.", "Energies are from the Fermi level, and states are counted down to −17 eV. A shell may have gaps between its marks, so its centre is a mean and needn't be a level. Weight in a distant band can pull a mark far out, and the centre too.", "Densities of states are of both spins, and are converged to about 5%, except beside narrow peaks and in dips. Those at the Fermi level are averaged over about 0.1 eV, so beside a steep edge they take in its tail.", "The rest of the states lies in shells that aren't named, such as most elements' outer s, or in no orbital, as between the atoms. Most metals' empty p shells aren't projected on, so their neighbours' counts and shares take in part of that weight."], "structure": {"cell": {"a": 11.686, "c": 3.464}, "sites": [["Mg", "6g", 0.0148, 0.2333, 0.2508], ["Mg", "6g", 0.119, 0.4996, 0.7542], ["Ga", "1a", 0, 0, 0], ["Ga", "2d", "1/3", "2/3", 0.2583], ["Ga", "6g", 0.1436, 0.7163, 0.2541]], "relaxed_in": "r²SCAN", "starting_structure": "a calculated one from the Alexandria database"}, "values": {"filled_shells": {"Ga 4s": {"electrons_per_atom": 1.4, "centre_eV": -6.42, "lower_mark_eV": -9.2, "upper_mark_eV": -2.1}, "Ga 4p": {"electrons_per_atom": 3.1, "centre_eV": -2.88, "lower_mark_eV": -6.7, "upper_mark_eV": -0.6}}, "states_at_the_fermi_level_per_eV_per_atom": 0.28, "mean_states_per_eV_per_atom_in_ranges_from_the_fermi_level": {"−1.5 to 0 eV": 0.34, "−0.3 to 0 eV": 0.33, "0 to 0.3 eV": 0.31, "0 to 1.5 eV": 0.32}, "shares_at_the_fermi_level_percent": {"Ga 4p": 65, "Ga 4s": 10, "the rest": 25}, "states_at_the_fermi_level_per_eV_per_atom_of_its_element": {"Ga 4s": 0.066, "Ga 4p": 0.42}}, "ground_state": {"method": "r²SCAN", "program": "our DFT code", "energy_above_hull_meV_per_atom": 39, "magnetic_order": "none"}, "notes_on_the_results": {"notes": ["Within 1.5 eV of the Fermi level the density of states, per eV and atom and averaged over about 0.1 eV, is highest (0.40) at −1.15 eV. Within 1.5 eV of the Fermi level it is lowest (0.24) at +0.50 eV."]}, "run_times": {"this_property": ["Our DFT code, r²SCAN single point with density of states (21 atoms, 160 k-points, 931-point k-mesh for the density of states): 1.9 min on 16 vCPUs (Intel Xeon)."]}}